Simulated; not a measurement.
{"material": "Pnma HfSi(001) on Pm-3n V₃Ge(111)", "family": "joints between two conductors", "design": {"substrate": "V3Ge", "film": "HfSi", "fit": 1}, "method": "One abrupt interface between two stoichiometric slabs in vacuum, at 0 K, with the film strained to the substrate. Indices are on the axes of each space group's standard setting. Each crystal was relaxed beforehand in r²SCAN+rVV10 in VASP. The learned potential PET-MAD ranked its faces and endings, and with D3 chose the arrangement, and but for magnetic metals and some other magnets set the film's thinning and inner displacements and each slab's far face, which DFT holds as they are. r²SCAN+rVV10 in our DFT code (PAW, 480 eV, dipole correction) relaxed up to 6 Å on each side of the interface, and the same atoms of each slab alone, for up to three pairs of endings. The values are those of the pair with the highest work of separation less the cost of its two cuts, which is the potential's less what the bare slabs gain in DFT.", "check_against_measurements": {"summary": "The works were compared with published values for 30 pairs. The 6 pairs of solid elements, whose values rest on estimated surface energies, were 0.27 J/m² off (root mean square), but the 24 of a metal on a carbide, nitride or boride, mostly measured as liquid drops and then raised by 28% (the median by which the solid metals' calculated surface energies exceed their liquids' measured surface tensions), were 1.3 J/m² too high on average, and their differences hardly beat predicting none (1.15 against 1.26 J/m²). The work functions of 41 faces, nearly all of elements, were 0.31 eV off, and 0.11 eV too low on average. Works between other compounds, and the distance, are unchecked. About a fifth of the library was added after this comparison: most of its magnets, ordered alloys and semimetals, every crystal of over 24 atoms, and those with Pr, Nd or a noble gas.", "properties": {"work of separation": {"bar": "missed, with an error in a change of 1.18 J/m², against a bar of 0.45 and 1.44 for predicting no change", "least_change_taken_as_resolved": "1.45 J/m²"}, "contact potential": {"bar": "missed, with an error in a change of 0.41 eV, against a bar of 0.30 and 0.82 for predicting no change", "least_change_taken_as_resolved": "0.45 eV"}}}, "warnings": ["V₃Ge is taken to have no magnetic order, and so has no spin here, whether or not r²SCAN would give it a moment.", "Nothing tests how far the two crystals would react in time, or whether this interface could be grown. Other faces, endings or oxygen contents can give very different values."], "substrate": {"formula": "V3Ge", "space_group": "Pm-3n", "lattice_lengths_A": [4.73, 4.73, 4.73], "face": "(111)", "cells_in_the_ending": 1, "outer_planes_before_relaxing": "V₃, Ge at 0.7 Å, V₃ at 1.4 Å, Ge at 2.0 Å", "on_the_relaxed_bare_face": "each element's outermost atom lies at a depth of 0.0 Å for V and 0.5 Å for Ge", "bare_work_function_eV": 3.93}, "film": {"formula": "HfSi", "space_group": "Pnma", "lattice_lengths_A": [6.853, 3.761, 5.218], "face": "(001)", "cells_in_the_ending": 1, "outer_planes_before_relaxing": "HfSi, HfSi at 1.3 Å, HfSi at 2.6 Å", "on_the_relaxed_bare_face": "each element's outermost atom lies at a depth of 0.0 Å for Si and 0.1 Å for Hf", "note": "The lattice lengths are the unstrained crystal's, and the bare levels the strained film's.", "bare_work_function_eV": 3.77}, "fit": "3 cells of HfSi(001) on 2 of V₃Ge(111), with [100] along [10-1], in 77.5 Å² and 132 atoms; the film is strained by +2.7% and −2.4% in the plane and −0.1% along its normal", "values": {"work_of_separation_J_per_m2": 3.83, "shortest_distance_across_A": 2.37, "contact_potential_eV": -0.17}, "standard_errors": {}, "definitions": {"work_of_separation_J_per_m2": "The energy to part the interface into two relaxed slabs, with the film still strained.", "shortest_distance_across_A": "The shortest distance between an atom of the substrate and one of the film.", "contact_potential_eV": "The film's work function less the substrate's, on the bare faces that join."}, "search": ["the learned potential PET-MAD, with D3's dispersion, relaxed 64 placings of 2 pairs of endings, and has a work of separation of 4.26 J/m² for this one", "V₃Ge ends, before relaxing and in one cell of its face, in V₃, Ge at 0.7 Å, V₃ at 1.4 Å, Ge at 2.0 Å", "HfSi ends, before relaxing and in one cell of its face, in HfSi, HfSi at 1.3 Å, HfSi at 2.6 Å"], "other_endings": ["in the same DFT with V₃Ge ending in Ge, V₃ at 0.7 Å, Ge at 1.4 Å, V₃ at 2.0 Å, which ranks 0.33 J/m² behind: contact potential −0.39 eV and work of separation 3.50 J/m², with a bare work function of 4.15 eV for V₃Ge and Si–Ge nearest across (its joined cell's furthest atom, of Ge, moved 0.66 Å)"], "bonding": "shortest distance across 2.37 Å (Si–V, the film's atom first); contacts within 1.17 times their covalent radii and 0.7 Å of both atoms' shortest: Si–V 18.1 per nm² at 2.37–2.83 Å, Si–Ge 1.3 per nm² at 2.56 Å, Hf–V 19.4 per nm² at 2.63–3.23 Å, Hf–Ge 3.9 per nm² at 2.91–3.08 Å", "structure": {"cell_A": [[6.689, 0.0, 0.0], [0.0, 11.586, 0.0], [0.0, 0.0, 38.4]], "symbols": "Ge V V V Ge V V V Ge V V V Ge V V V Ge V V V Ge V V V Ge V V V Ge V V V Ge V V V Ge V V V Ge V V V Ge V V V Ge V V V Ge V V V Ge V V V Ge V V V Ge V V V Ge V V V Hf Si Si Hf Hf Si Si Hf Hf Si Si Hf Hf Si Si Hf Hf Si Si Hf Hf Si Si Hf Hf Si Si Hf Hf Si Si Hf Hf Si Si Hf Hf Si Si Hf Hf Si Si Hf Hf Si Si Hf Hf Si Si Hf Hf Si Si Hf Hf Si Si Hf", "substrate_atoms": 72, "positions_from_the_learned_potential_A": [[6.68, 11.58, 6.97], [4.22, 3.31, 7.65], [1.71, 2.0, 7.65], [4.09, 0.48, 7.65], [6.69, 3.86, 8.32], [2.58, 4.28, 8.89], [5.03, 5.89, 8.88], [5.75, 1.42, 8.89], [3.34, 1.93, 9.68], [0.86, 5.33, 10.28], [4.99, 3.87, 10.28], [0.84, 2.38, 10.28], [6.69, 11.59, 10.95], [2.49, 0.47, 11.65], [5.03, 1.93, 11.65], [2.5, 3.4, 11.65], [0.0, 3.86, 12.3], [0.84, 1.45, 12.99], [5.02, 0.0, 12.99], [4.18, 4.34, 12.99], [3.37, 1.92, 13.67], [5.86, 2.39, 14.33], [1.71, 3.87, 14.31], [5.84, 5.33, 14.34], [6.68, 11.57, 15.0], [4.18, 3.4, 15.72], [1.71, 1.9, 15.66], [4.2, 0.47, 15.73], [0.03, 3.86, 16.29], [2.56, 4.34, 17.13], [1.69, 11.57, 16.96], [5.92, 1.48, 16.99], [3.53, 1.94, 17.77], [0.91, 5.4, 18.14], [5.17, 3.83, 18.39], [1.09, 2.3, 18.13], [3.33, 5.79, 6.97], [0.87, 9.1, 7.65], [5.05, 7.79, 7.65], [0.75, 6.28, 7.65], [3.34, 9.65, 8.32], [5.93, 10.07, 8.89], [1.69, 0.1, 8.88], [2.41, 7.21, 8.89], [6.68, 7.72, 9.68], [4.2, 11.12, 10.28], [1.64, 9.67, 10.28], [4.18, 8.18, 10.28], [3.34, 5.79, 10.95], [5.84, 6.26, 11.65], [1.69, 7.72, 11.65], [5.85, 9.19, 11.65], [3.34, 9.65, 12.3], [4.18, 7.24, 12.99], [1.67, 5.79, 12.99], [0.84, 10.14, 12.99], [6.67, 7.74, 13.69], [2.5, 8.22, 14.36], [5.0, 9.66, 14.37], [2.51, 11.1, 14.34], [3.33, 5.79, 15.02], [0.78, 9.2, 15.74], [4.94, 7.69, 15.7], [0.85, 6.33, 15.71], [3.39, 9.64, 16.4], [5.78, 10.31, 17.2], [5.0, 5.67, 17.12], [2.54, 7.2, 17.13], [6.42, 7.79, 17.71], [3.69, 11.13, 18.64], [1.63, 9.5, 18.19], [3.9, 8.18, 18.63], [2.65, 1.86, 31.32], [4.41, 3.79, 31.43], [0.99, 3.79, 30.39], [5.8, 1.86, 30.2], [3.47, 3.79, 28.83], [1.58, 1.86, 28.82], [4.94, 1.86, 27.64], [0.13, 3.79, 27.61], [2.49, 1.86, 26.26], [4.37, 3.79, 26.2], [1.03, 3.79, 25.05], [5.83, 1.86, 24.99], [3.49, 3.78, 23.63], [1.61, 1.85, 23.58], [4.92, 1.83, 22.42], [0.12, 3.79, 22.49], [2.48, 1.9, 20.92], [4.5, 3.77, 20.92], [0.74, 3.8, 19.95], [5.76, 1.55, 19.83], [2.65, 5.72, 31.32], [4.41, 7.65, 31.43], [0.99, 7.65, 30.39], [5.8, 5.72, 30.2], [3.47, 7.65, 28.83], [1.58, 5.72, 28.82], [4.94, 5.72, 27.64], [0.13, 7.65, 27.61], [2.49, 5.72, 26.26], [4.37, 7.65, 26.2], [1.03, 7.65, 25.05], [5.83, 5.72, 24.99], [3.46, 7.66, 23.7], [1.62, 5.72, 23.58], [4.92, 5.75, 22.46], [0.18, 7.66, 22.38], [2.53, 5.6, 20.94], [4.27, 7.73, 21.1], [1.39, 7.59, 19.67], [5.82, 6.03, 19.95], [2.65, 9.58, 31.32], [4.41, 11.51, 31.43], [0.99, 11.51, 30.39], [5.8, 9.58, 30.2], [3.47, 11.51, 28.83], [1.58, 9.58, 28.82], [4.94, 9.58, 27.64], [0.13, 11.51, 27.61], [2.49, 9.59, 26.26], [4.37, 11.51, 26.2], [1.03, 11.51, 25.05], [5.83, 9.59, 24.99], [3.47, 11.52, 23.68], [1.59, 9.59, 23.63], [4.93, 9.59, 22.5], [0.17, 11.51, 22.34], [2.45, 9.62, 21.06], [4.31, 11.43, 21.08], [1.19, 11.51, 19.51], [5.95, 9.55, 19.96]], "relaxed_positions_A": [[6.68, 11.58, 6.97], [4.22, 3.31, 7.65], [1.71, 2.0, 7.65], [4.09, 0.48, 7.65], [6.69, 3.86, 8.32], [2.58, 4.28, 8.89], [5.03, 5.89, 8.88], [5.75, 1.42, 8.89], [3.34, 1.93, 9.68], [0.86, 5.33, 10.28], [4.99, 3.87, 10.28], [0.84, 2.38, 10.28], [6.69, 11.59, 10.95], [2.49, 0.47, 11.65], [5.03, 1.93, 11.65], [2.5, 3.4, 11.65], [0.0, 3.86, 12.3], [0.84, 1.45, 12.99], [5.02, 0.0, 12.99], [4.18, 4.34, 12.99], [3.37, 1.92, 13.67], [5.87, 2.37, 14.35], [1.73, 3.87, 14.32], [5.83, 5.33, 14.34], [6.69, 11.56, 15.01], [4.18, 3.43, 15.71], [1.69, 1.89, 15.67], [4.22, 0.46, 15.71], [0.03, 3.86, 16.29], [2.55, 4.34, 17.09], [1.7, 11.57, 16.96], [5.95, 1.47, 17.04], [3.54, 1.93, 17.72], [0.85, 5.38, 18.16], [5.24, 3.79, 18.4], [1.13, 2.41, 18.15], [3.33, 5.79, 6.97], [0.87, 9.1, 7.65], [5.05, 7.79, 7.65], [0.75, 6.28, 7.65], [3.34, 9.65, 8.32], [5.93, 10.07, 8.89], [1.69, 0.1, 8.88], [2.41, 7.21, 8.89], [6.68, 7.72, 9.68], [4.2, 11.12, 10.28], [1.64, 9.67, 10.28], [4.18, 8.18, 10.28], [3.34, 5.79, 10.95], [5.84, 6.26, 11.65], [1.69, 7.72, 11.65], [5.85, 9.19, 11.65], [3.34, 9.65, 12.3], [4.18, 7.24, 12.99], [1.67, 5.79, 12.99], [0.84, 10.14, 12.99], [6.68, 7.74, 13.68], [2.51, 8.21, 14.36], [5.01, 9.65, 14.38], [2.5, 11.11, 14.37], [3.32, 5.8, 15.01], [0.79, 9.18, 15.75], [4.94, 7.7, 15.68], [0.84, 6.32, 15.72], [3.41, 9.64, 16.43], [5.82, 10.34, 17.27], [5.03, 5.71, 17.11], [2.45, 7.24, 17.07], [6.41, 7.82, 17.73], [3.62, 11.15, 18.72], [1.61, 9.52, 18.21], [3.88, 8.13, 18.67], [2.59, 1.86, 31.41], [4.35, 3.79, 31.52], [0.94, 3.79, 30.49], [5.74, 1.86, 30.3], [3.41, 3.79, 28.93], [1.52, 1.86, 28.91], [4.88, 1.86, 27.73], [0.07, 3.79, 27.7], [2.43, 1.86, 26.36], [4.31, 3.79, 26.3], [0.97, 3.79, 25.14], [5.77, 1.86, 25.09], [3.44, 3.78, 23.71], [1.55, 1.85, 23.66], [4.88, 1.84, 22.5], [0.05, 3.79, 22.56], [2.41, 1.89, 21.02], [4.41, 3.78, 20.93], [0.7, 3.81, 20.02], [5.71, 1.56, 19.88], [2.59, 5.72, 31.41], [4.35, 7.65, 31.52], [0.94, 7.65, 30.49], [5.74, 5.72, 30.3], [3.41, 7.65, 28.93], [1.52, 5.72, 28.91], [4.88, 5.72, 27.73], [0.07, 7.65, 27.7], [2.43, 5.72, 26.36], [4.31, 7.65, 26.3], [0.97, 7.65, 25.14], [5.77, 5.72, 25.09], [3.42, 7.65, 23.77], [1.55, 5.72, 23.67], [4.88, 5.74, 22.54], [0.11, 7.66, 22.46], [2.43, 5.61, 21.07], [4.22, 7.72, 21.14], [1.37, 7.57, 19.66], [5.77, 6.03, 19.99], [2.59, 9.58, 31.41], [4.35, 11.51, 31.52], [0.94, 11.51, 30.49], [5.74, 9.58, 30.3], [3.41, 11.51, 28.93], [1.52, 9.58, 28.91], [4.88, 9.58, 27.73], [0.07, 11.51, 27.7], [2.43, 9.58, 26.36], [4.31, 11.51, 26.3], [0.97, 11.51, 25.14], [5.77, 9.58, 25.09], [3.42, 11.52, 23.76], [1.55, 9.59, 23.69], [4.88, 9.59, 22.58], [0.12, 11.5, 22.43], [2.4, 9.62, 21.11], [4.26, 11.44, 21.13], [1.13, 11.54, 19.5], [5.91, 9.55, 20.02]], "largest_force_eV_per_A": 0.072}, "run_times": ["structure search with the learned potential PET-MAD and D3 (132 atoms): 527 s on 16 vCPUs (AMD EPYC).", "r²SCAN+rVV10 relaxation of a slab in our DFT code, 5 runs (60 to 132 atoms): 109 to 911 s each on 16 vCPUs (AMD EPYC, Intel Xeon).", "r²SCAN+rVV10 single point of a slab in our DFT code, 2 runs (132 atoms): 220 to 416 s each on 60 vCPUs (AMD EPYC, Intel Xeon).", "r²SCAN+rVV10 single point of a slab in our DFT code, 3 runs (60 to 72 atoms): 124 to 186 s each on 16 vCPUs (AMD EPYC, Intel Xeon)."]}